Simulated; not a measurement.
{"formula": "C12H15ClN2O5", "space_group": "P-1", "property": "Bader charges", "method": {"name": "r²SCAN+rVV10, with Bader's analysis of the density", "program": "our DFT code", "known_error": "In our tests on over 100 crystals, our DFT code's and VASP's mean charges of an element differed by 0.01 e in the median, and by about 0.3 e at most, in perchlorates, where our DFT code's match a calculation with all the electrons."}, "notes": ["Sites are numbered by element in the order of the structure's list, and are given only where an element's atoms differ by 0.05 e or more.", "A Bader charge is not an oxidation state: in a salt it's usually smaller, and in an alloy it also counts how the atoms share the space.", "Our own script averages the atoms' charges, and gives any maximum of the density on a bond between two like atoms of a non-metal or metalloid to those atoms.", "The remaining notes are on the crystal's structure and ground state.", "In a crystal of molecules, the gap in r²SCAN+rVV10 was typically 35 to 45% narrower than by G₀W₀ in our tests."], "structure": {"cell": {"a": 7.953, "b": 8.529, "c": 9.847, "alpha": 89.58, "beta": 81.57, "gamma": 100.43}, "sites": [["C", "2i", 0.0236, 0.1508, 0.2949], ["C", "2i", 0.0599, 0.5889, 0.6918], ["C", "2i", 0.0289, 0.4476, 0.1748], ["C", "2i", 0.0581, 0.7391, 0.6329], ["C", "2i", 0.1058, 0.1858, 0.1599], ["C", "2i", 0.1089, 0.3365, 0.102], ["C", "2i", 0.1874, 0.0639, 0.0811], ["C", "2i", 0.3695, 0.7041, 0.8886], ["C", "2i", 0.4465, 0.2376, 0.3716], ["C", "2i", 0.4591, 0.3889, 0.306], ["C", "2i", 0.4454, 0.586, 0.8284], ["C", "2i", 0.5241, 0.1241, 0.3047], ["H", "2i", 0.0224, 0.0366, 0.3437], ["H", "2i", 0.022, 0.1669, 0.777], ["H", "2i", 0.0309, 0.5642, 0.1294], ["H", "2i", 0.1422, 0.3869, 0.6777], ["H", "2i", 0.2018, 0.1993, 0.8205], ["H", "2i", 0.1737, 0.3657, -0.002], ["H", "2i", 0.2956, 0.6916, 0.9905], ["H", "2i", 0.31, 0.4878, 0.4579], ["H", "2i", 0.3742, 0.2116, 0.4739], ["H", "2i", 0.3355, 0.8346, 0.1722], ["H", "2i", 0.3311, 0.9363, 0.8741], ["H", "2i", 0.3929, 0.6079, 0.3106], ["H", "2i", 0.4342, 0.473, 0.8828], ["H", "2i", 0.516, 0.0056, 0.3479], ["H", "2i", 0.4742, 0.1869, 0.8736], ["O", "2i", 0.1414, 0.2228, 0.7453], ["O", "2i", 0.1461, 0.488, 0.6215], ["O", "2i", 0.1723, 0.9264, 0.1352], ["O", "2i", 0.2685, 0.102, 0.9607], ["O", "2i", 0.4251, 0.7785, 0.1959], ["N", "2i", 0.3869, 0.5044, 0.3655], ["N", "2i", 0.3855, 0.847, 0.8233], ["Cl", "2i", 0.1668, 0.7894, 0.4681]], "relaxed_in": "r²SCAN+rVV10", "starting_structure": "a measured one from the Crystallography Open Database"}, "values": {"mean_charges_e": {"C": 0.33, "H": 0.36, "O": -1.27, "N": -1.36, "Cl": -0.24}, "charges_of_unlike_sites_e": {"C1": 0.01, "C2": 0.65, "C3": -0.02, "C4": 0.06, "C5": -0.01, "C6": -0.03, "C7": 1.69, "C8": 0.46, "C9": 0.03, "C10": 0.62, "C11": 0.02, "C12": 0.47, "H1": 0.1, "H2": 0.63, "H3": 0.06, "H4": 0.66, "H5": 0.63, "H6": 0.06, "H7": 0.13, "H8": 0.49, "H9": 0.09, "H10": 0.63, "H11": 0.53, "H12": 0.52, "H13": 0.08, "H14": 0.13, "H15": 0.62, "O1": -1.26, "O2": -1.24, "O3": -1.29, "O4": -1.3, "O5": -1.27}, "mean_basin_volumes_Å3": {"C": 9.7, "H": 4.0, "O": 17.4, "N": 15.4, "Cl": 28.9}}, "ground_state": {"method": "r²SCAN+rVV10", "program": "our DFT code", "energy_above_hull_meV_per_atom": 182, "magnetic_order": "none"}, "notes_on_the_results": {"notes": ["The remaining notes are on the crystal's structure and ground state.", "Its volume ends 10% smaller and its cell's b ends 7% shorter than in the measured structure from which it began. The calculation leaves out thermal and zero-point expansion."]}, "run_times": {"this_property": ["Our DFT code, r²SCAN+rVV10 single point with Bader charges (70 atoms, 72 k-points): 45 s on 16 vCPUs (AMD EPYC)."]}}